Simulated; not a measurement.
{"title": "The resistivity that dilute H adds to Rh", "method": "Plane-wave PAW DFT in our DFT code, at 570 eV with a Fermi–Dirac smearing of 0.1 eV. In a small cell of 64 sites, r²SCAN relaxed each defect from one or more shaken starts with no symmetry, and the lowest end was searched for lower electronic and magnetic states in each functional but LAK, which is run without spin, and only where r²SCAN finds no moment. A moment that gains under 0.01 eV is dropped. That form, and up to two within 0.2 eV of it, were then relaxed with their symmetry held in a large cell of 216 sites at the crystal's own lattice, which chose between them. The resistivity is that of a lone defect in the infinite metal, to all orders in the large cell's self-consistent potential (on 3×3×3 k-points), and is averaged over its equivalent sites and orientations. One at.% is one defect for each 100 of the crystal's atoms. PBEsol, RPBE and LAK take the same structure, scaled to their own volume of the crystal. It's the cold, dilute limit, with no phonons, clusters or Kondo effect, and with no spin–orbit coupling unless that is named.", "our tests": "In our r²SCAN tests on about ten symmetric defects in six good metals, a denser mesh or a smearing of 0.04 eV changed the resistivity by at most 2%, and a cell of half the size by at most 4% (or 5% for one very weak scatterer). On 28 impurities' places, about twice as many fresh starts of the same kinds found nothing lower by more than about 0.01 eV, but other kinds of start often did. The functionals' spread is no bound on the error. Every guest between the sites also had a separate search, which began with it in a host atom's place. That found a lower form for about one in twelve, all in compounds, and their records give that form or tell of it. About half of all the guests between the sites also had a wider search in VASP, which led to a form lower than ours for about 4% of them, so some of the rest probably have one too. Where H, B, C, N, O, F, P, S, Cl or Ar stands for a host atom, it was also searched from farther off that site. That found a lower form or pair at about one site in five, as their records say. Other guests had that search only in a few roomy hosts. About 600 of the searched sites also had a wider search in VASP, which led to a still lower form or pair at about 4% of them, so some of the rest probably have one too.", "lab check": "This method passed its lab check on elemental metals. The main method differed from the measured residual resistivities of 67 solutes and vacancies, in 12 elemental metals, by 30% on average, where our limit for passing is 35%. The 6 vacancies were off by a factor of 1.6 on average (5 too high), and the 12 solutes in cobalt by a factor of 1.6 on average (11 too low). The worst was a magnetic solute, too low by a factor of 4.9 in r²SCAN, but within a quarter in three other functionals. The main method differed from 6 less certain values, among them Ru's only two, by a factor of 2.3 on average. We found no measurement for Rh, Ir or a compound.", "host": {"formula": "Rh", "structure": "fcc", "space group": "Fm-3m (225)", "a, b and c in r²SCAN, Å": [3.802, 3.802, 3.802]}, "defects": [{"defect": "H between the sites", "the added resistivity in the dilute limit, in µΩ·cm per at.%, as a mean over directions": {"r²SCAN": 0.154, "PBEsol": 0.156, "RPBE": 0.159, "LAK": 0.156}, "the methods' range, as % of their mean": 3, "that resistivity from the small cell, in r²SCAN": {"relaxed": 0.143}, "the relaxed defect, in r²SCAN": {"nearest atoms' distances from it, Å (and those of their sites in the perfect crystal)": ["6 Rh at 1.94 (1.90)"], "largest move of a host atom, Å": 0.04, "swelling of the crystal at a fixed number of sites, Å³, from the stress": 2.6, "Bader charge, e": -0.1}, "search": {"starts": 3, "of which ended in this form": 2, "next lowest ends, in r²SCAN": [{"eV higher, in the small cell": 0.24, "nearest atoms": {"Rh": 4}, "shortest distance, Å": 1.74}]}}, {"defect": "H bound to a vacancy on the Rh site", "the added resistivity in the dilute limit, in µΩ·cm per at.%, as a mean over directions": {"r²SCAN": 3.35, "PBEsol": 3.41, "RPBE": 3.4, "LAK": 3.31}, "the methods' range, as % of their mean": 3, "that resistivity from the small cell, in r²SCAN": {"relaxed": 3.22, "with the host's atoms left on their sites": 3.18}, "the relaxed defect, in r²SCAN": {"nearest atoms' distances from it, Å (and those of their sites in the perfect crystal)": ["3 Rh at 1.81 (1.82)"], "largest move of a host atom, Å": 0.04, "distance from the site's middle, Å": 1.25, "swelling of the crystal at a fixed number of sites, Å³, from the stress": -3.4, "Bader charge, e": -0.11}, "search": {"starts": 4, "of which ended in this form": 2, "next lowest ends, in r²SCAN": [{"eV higher, in the large cell": 0.08, "nearest atoms": {"Rh": 5}, "shortest distance, Å": 1.93}]}}], "where it sits": {"about": "Each place's energy over the lowest one's, in eV, with any host atom that it replaces returned to the crystal. Vibrations are left out, and this doesn't say how much dissolves.", "between the sites": {"r²SCAN": 0.0, "PBEsol": 0.0, "RPBE": 0.0}, "bound to a vacancy on the Rh site": {"r²SCAN": 1.32, "PBEsol": 1.6, "RPBE": 1.3}}, "series": ["The resistivity of H between the sites in conductors for wiring", "The resistivity of foreign atoms between the sites of Rh", "The resistivity of H in place of an atom in conductors for wiring", "The resistivity of foreign atoms on the Rh site of Rh"], "structures, in r²SCAN": {"crystal": {"primitive vectors, Å": [[0.0, 1.9011, 1.9011], [1.9011, 0.0, 1.9011], [1.9011, 1.9011, 0.0]], "atoms, Å": ["Rh 0 0 0"], "supercell, in primitive vectors": [[6, 0, 0], [0, 6, 0], [0, 0, 6]]}, "H between the sites": {"place in the crystal, Å": [1.901, 1.901, 1.901], "nearest atoms, from there": ["H 0 0 0", "Rh 0 0 -1.939", "Rh 0 -1.939 0", "Rh 1.939 0 0", "Rh -1.939 0 0", "Rh 0 1.939 0", "Rh 0 0 1.939", "Rh -1.91 -1.91 -1.91", "Rh 1.91 1.91 -1.91", "Rh 1.91 -1.91 1.91", "Rh 1.91 1.91 1.91", "Rh -1.91 -1.91 1.91", "Rh -1.91 1.91 -1.91", "Rh -1.91 1.91 1.91", "Rh 1.91 -1.91 -1.91"]}, "H bound to a vacancy on the Rh site": {"place in the crystal, Å": [0.0, 0.0, 0.0], "nearest atoms, from there": ["H 0.722 0.722 0.722", "Rh -1.872 -1.872 0", "Rh -1.872 0 -1.872", "Rh 0 -1.872 -1.872", "Rh -0.007 -1.887 1.878", "Rh -0.007 1.878 -1.887", "Rh -1.887 -0.007 1.878", "Rh -1.887 1.878 -0.007", "Rh 1.878 -0.007 -1.887", "Rh 1.878 -1.887 -0.007", "Rh 1.888 1.888 -0.03", "Rh 1.888 -0.03 1.888", "Rh -0.03 1.888 1.888", "Rh -3.785 -0.001 -0.001", "Rh -0.001 -3.785 -0.001", "Rh -0.001 -0.001 -3.785", "Rh -0.007 -0.007 3.79", "Rh -0.007 3.79 -0.007", "Rh 3.79 -0.007 -0.007"]}}, "run_times": ["r²SCAN relaxation of the perfect crystal in our DFT code (1 atoms): 4 s on 8 vCPUs (AMD EPYC).", "r²SCAN relaxations from several starts, without symmetry, in our DFT code, 2 runs (64 to 65 atoms): 1,959 to 2,005 s each on 16 vCPUs (AMD EPYC).", "r²SCAN search for lower electronic states in our DFT code, 2 runs (64 to 65 atoms): 1,215 to 1,306 s each on 16 vCPUs (AMD EPYC).", "PBEsol stresses of the perfect crystal, for its volume, in our DFT code (1 atoms): 6 s on 8 vCPUs (AMD EPYC).", "PBEsol search for lower electronic states in our DFT code, 2 runs (64 to 65 atoms): 379 to 477 s each on 16 vCPUs (AMD EPYC).", "RPBE stresses of the perfect crystal, for its volume, in our DFT code (1 atoms): 6 s on 8 vCPUs (AMD EPYC).", "RPBE search for lower electronic states in our DFT code, 2 runs (64 to 65 atoms): 437 to 478 s each on 16 vCPUs (AMD EPYC).", "r²SCAN relaxation in our DFT code, 3 runs (216 to 217 atoms): 112 to 396 s each on 16 vCPUs (AMD EPYC).", "r²SCAN residual resistivity in our DFT code, 4 runs (64 to 217 atoms): 68 to 476 s each on 16 vCPUs (AMD EPYC).", "PBEsol residual resistivity in our DFT code, 2 runs (216 to 217 atoms): 362 to 584 s each on 16 vCPUs (AMD EPYC).", "RPBE residual resistivity in our DFT code (217 atoms): 399 s on 16 vCPUs (AMD EPYC).", "LAK stresses of the perfect crystal, for its volume, in our DFT code (1 atoms): 7 s on 8 vCPUs (AMD EPYC).", "LAK residual resistivity in our DFT code, 2 runs (216 to 217 atoms): 451 to 643 s each on 16 vCPUs (AMD EPYC).", "r²SCAN single point on the perfect supercell in our DFT code, 2 runs (64 to 216 atoms): 8 to 33 s each on 16 vCPUs (AMD EPYC).", "PBEsol single point on the perfect supercell in our DFT code (216 atoms): 31 s on 16 vCPUs (AMD EPYC).", "RPBE single point on the perfect supercell in our DFT code (216 atoms): 27 s on 16 vCPUs (AMD EPYC).", "r²SCAN stresses of the perfect crystal, for its volume, in our DFT code (1 atoms): 9 s on 8 vCPUs (AMD EPYC).", "r²SCAN residual resistivity in our DFT code, in which at least one calculation stopped for want of memory: 1,012 s on 16 vCPUs (Intel Xeon).", "r²SCAN residual resistivity in our DFT code (216 atoms): 26 s on one H100.", "RPBE residual resistivity in our DFT code, in which at least one calculation stopped for want of memory: 454 s on 16 vCPUs (AMD EPYC).", "RPBE residual resistivity in our DFT code (216 atoms): 22 s on one H200."]}